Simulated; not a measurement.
{"formula": "Ag2MgF8", "space_group": "P2_1/c", "property": "band gap under pressure", "method": {"name": "r²SCAN, from cells of slightly less and more volume with the shape and atoms relaxed, at 0 K", "program": "dft", "known_error": "In our tests of r²SCAN on nine mostly stiff crystals without moments, the gap's dE/d ln V was on average 1.0 eV from the measured one and its dE/dP 7 meV per GPa, though a soft crystal's error per GPa can be many times that."}, "notes": ["The remaining notes are on the crystal's structure and ground state.", "In our tests on oxides and fluorides of Cu or Ag that is beyond divalent, the gap in r²SCAN was typically 45 to 65% narrower than HSE06's, which may itself be too wide."], "structure": {"cell": {"a": 5.47, "b": 5.186, "c": 10.903, "beta": 108.99}, "sites": [["Ag", "4e", 0.3609, 0.2227, 0.3263], ["Mg", "2a", 0, 0, 0], ["F", "4e", 0.0601, 0.1381, 0.1795], ["F", "4e", 0.1585, 0.2013, 0.4425], ["F", "4e", 0.3334, 0.6908, 0.5306], ["F", "4e", 0.4389, 0.7305, 0.2871]], "relaxed_in": "r²SCAN", "starting_structure": "a guess, made by putting other elements into another crystal's structure, and relaxing or resizing it with learned potentials"}, "values": {"gap_slope_with_pressure_meV_per_GPa": -54.2, "gap_slope_with_log_volume_eV": 1.7, "least_direct_gap_slope_with_log_volume_eV": 1.65, "hydrostatic_bulk_modulus_GPa": 31.3}, "ground_state": {"method": "r²SCAN", "program": "dft", "energy_above_hull_meV_per_atom": 0, "band_gap_eV": 1.59, "magnetic_order": "none"}, "notes_on_the_results": {"notes": ["With 2% less and more volume (steps of 0.02 in ln V), and the shape and atoms relaxed, the pressure changes by +0.68 and −0.57 GPa, which is a bulk modulus of 31.3 GPa. Each 1% of volume changes a by 0.24%, b by 0.54% and c by 0.24%, and the angles too.", "The r²SCAN gap changes by −35 meV when squeezed and by +33 meV when stretched, so dE/d ln V is 1.70 eV and dE/dP is −54.2 meV per GPa.", "The least direct gap changes by −34 meV when squeezed and by +32 meV when stretched, so its dE/d ln V is 1.65 eV and its dE/dP is −52.8 meV per GPa."]}, "run_times": {"this_property": ["r²SCAN relaxation in a fixed cell, 9 runs (22 atoms, 140 k-points): from 15 s (2 steps) to 27 s (5 steps) on 16 vCPUs (AMD EPYC), summing to 3.2 min.", "r²SCAN single point with band energies, 3 runs (22 atoms, 36 k-points, bands at 63 k-points): 10 s each on 16 vCPUs (AMD EPYC), summing to 30 s.", "Together these used 59 vCPU-minutes."]}}